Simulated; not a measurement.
{"formula": "NiWO4", "space_group": "P2/c", "property": "relaxed structure and formation energy", "method": {"name": "r²SCAN+U (U = 2.4 eV on Ni and 3 eV on W)", "program": "dft", "known_error": "On oxides and halides with a U in our tests, it missed measured formation enthalpies by 0.03 eV per atom and volumes by 1% on average. Its competing phases and elements may have used one too. Put on one zero, their energies agreed within 0.13 meV per atom in nine of ten, but about one magnetic run in fifty ended in another state."}, "notes": ["A learned potential took the relaxation's first steps, and DFT finished it. No distortion of lower symmetry was looked for, except any that an order of spins or orbitals brings, so the crystal may be unstable against one.", "The values with spin–orbit coupling rest on a further run, with no atom moved and the spins started along c. All the others leave it out.", "The hull is built from a list of measured and predicted phases of these elements, in the same method. Most of those were relaxed by a learned potential and then loosely by DFT, which in a few left the potential's cell as it was.", "The energies of the metals with a U, and of O₂, F₂ and Cl₂, each have a shift that is fitted to measured formation enthalpies.", "A label such as O1 counts that element's sites, in the structure's order.", "The formation energy is relative to Ni's fitted energy, W's fitted energy and O₂'s fitted energy.", "Its gap is called direct or indirect in the zone of the magnetic cell, which is twice as large as the crystal's primitive cell and folds its bands.", "The formation energy isn't corrected for spin–orbit coupling.", "In our tests on oxides of divalent Mn or Ni, the gap in r²SCAN with a U was mostly too narrow, by up to 1.8 eV.", "r²SCAN+U can choose the wrong magnetic order, or give one to a crystal that really has none."], "values": {"formation_energy_eV_per_atom": -1.939, "energy_above_hull_meV_per_atom": 0, "band_gap_eV": 3.15, "gap_is_direct": false, "least_direct_gap_eV": 3.28, "density_g_per_cm3": 7.91, "volume_Å3_per_atom": 10.72, "magnetic_order": "antiferromagnetic", "kind_of_order_is_decided_in_this_method": true, "net_moment_μB_per_formula_unit": 0.0, "band_gap_with_spin_orbit_eV": 3.12, "dimensions_of_bonding": 3, "is_polar": false, "nearest_neighbours_Å": {"W–O": 1.8, "Ni–O": 2.05}, "neighbours": {"Ni": "6 O (2 at 2.05, 2 at 2.06 and 2 at 2.09 Å) [NiO₆ octahedron, angles 80 to 100°]", "W": "6 O (2 at 1.80, 2 at 1.91 and 2 at 2.12 Å) [WO₆ octahedron, uneven bonds, angles 75 to 103°]", "O1": "1 W at 1.80 Å and 2 Ni at 2.05 and 2.09 Å", "O2": "2 W at 1.91 and 2.12 Å and 1 Ni at 2.06 Å"}, "shortest_distances_of_other_pairs_Å": {"Ni–Ni": 3.04, "W–W": 3.2, "Ni–W": 3.49}, "lowest_mixture_of_other_formulas": [{"formula": "WO3", "space_group": "Pbcn", "share_of_atoms": 0.667, "formation_energy_eV_per_atom": -2.2, "structure_is_from": "the Materials Project"}, {"formula": "NiO", "space_group": "Fm-3m", "share_of_atoms": 0.333, "formation_energy_eV_per_atom": -1.234, "structure_is_from": "the Materials Project"}], "energy_above_that_mixture_meV_per_atom": -62}, "measured": ["Measured at an unlisted temperature: a = 4.599 Å, b = 5.661 Å, c = 4.907 Å and β = 90.03° (Weitzel, Zeitschrift für Kristallographie 144, 238, 1976; COD 8103678). The relaxed volume is 0.7% larger. In the measured cell, the relaxed fractional coordinates put every atom within 0.07 Å of its measured place.", "The measured enthalpy of formation is −1.947 eV per atom, at 298.15 K, from calorimetry and free-energy measurements, taken here to be of the form with space group P2/c (assessed by Markondeya Raj, Bulletin of Materials Science, 1995).", "The measured optical gap is 3 eV, from a Tauc plot that assumes an indirect gap, at room temperature, by optical absorption, on a platelet of compacted powder, taken here to be of the form with space group P2/c (Errandonea et al., The Journal of Physical Chemistry C, 2023).", "The measured magnetic order is antiferromagnetic, doubling the 4.6 Å axis, by neutron diffraction, at low temperature (quoted by Prosnikov et al., arXiv:1705.11137, 2017).", "The measured ordered moment of its Ni atoms is 2.25 μB, by neutron diffraction, on a single crystal (Wilkinson and Sprague, Zeitschrift für Kristallographie, 1977).", "The measured Néel temperature is 62 K, by magnetic susceptibility, on a single crystal (Prosnikov et al., arXiv:1705.11137, 2017).", "The measured direction of the moments is close to the 4.9 Å axis, tilted by 19.4° towards the 4.6 Å axis, below 62 K, by magnetic susceptibility, on a single crystal (Prosnikov et al., arXiv:1705.11137, 2017).", "The measured Weiss temperature is −106 K, along a, by magnetic susceptibility, on a single crystal (Prosnikov et al., arXiv:1705.11137, 2017). In this crystal's measurements, a, b and c should be those of about 4.60, 5.66 and 4.91 Å. They haven't been renamed to suit the calculated cell, which may name its axes otherwise, as may the papers.", "The measured Weiss temperature is −85 K, along b, by magnetic susceptibility, on a single crystal (Prosnikov et al., arXiv:1705.11137, 2017). In this crystal's measurements, a, b and c should be those of about 4.60, 5.66 and 4.91 Å. They haven't been renamed to suit the calculated cell, which may name its axes otherwise, as may the papers.", "The measured Weiss temperature is −91 K, along c, by magnetic susceptibility, on a single crystal (Prosnikov et al., arXiv:1705.11137, 2017). In this crystal's measurements, a, b and c should be those of about 4.60, 5.66 and 4.91 Å. They haven't been renamed to suit the calculated cell, which may name its axes otherwise, as may the papers.", "The measured standard entropy is 19.89 J/(K·mol of atoms), at 298.15 K, by adiabatic calorimetry (quoted by Markondeya Raj, Bulletin of Materials Science, 1995).", "The measured highest Raman-active phonon that isn't an LO mode is 892 cm⁻¹, at room temperature, by Raman scattering, on a single crystal (Prosnikov et al., arXiv:1705.11137, 2017).", "The measured static permittivity is 12.4, at 95.2% of full density, by microwave resonance, on a polycrystal (Ramarao and Murthy, Dalton Transactions, 2015).", "A measured enthalpy of formation is usually for about 298 K, and from the elements in their standard states. It includes zero-point motion and the heat that the compound and its elements take up from 0 K, which a calculated formation energy leaves out.", "A real order can be non-collinear, or repeat over a longer distance than any of the few arrangements that are calculated.", "An ordered moment that is measured by neutrons includes the orbital part, and in an antiferromagnet is lowered by zero-point fluctuations of the spins, while a calculated one is the spin within a sphere.", "Measured: band gap 3.0 eV (monoclinic wolframite, powder, 300 K, optical absorption).", "Measured: formation enthalpy -1128.4 kJ/mol (298 K).", "Measured: formation enthalpy -1130 kJ/mol (298 K, Kubaschewski's thermochemical tables).", "Measured: optical gap 3.0 eV (from a Tauc plot that assumes an indirect gap, at room temperature, by optical absorption, on a platelet of compacted powder).", "Measured on NiWO4 (P2/c): smallest direct gap 3.0 eV (nanostructure, UV-Vis-NIR absorbance).", "Measured: volume 10.65 Å³/atom (diffraction)."], "structure": {"cell": {"a": 4.611, "b": 5.674, "c": 4.918, "beta": 89.97}, "sites": [["Ni", "2e", 0, 0.158, 0.25], ["W", "2f", 0.5, 0.6799, 0.25], ["O", "4g", 0.2421, 0.1227, 0.5967], ["O", "4g", 0.2809, 0.392, 0.068]], "relaxed_in": "r²SCAN+U (U = 2.4 eV on Ni and 3 eV on W)", "before_relaxation": {"source": "a measured one from the Crystallography Open Database", "space_group": "P2/c", "cell": {"a": 4.599, "b": 5.661, "c": 4.907, "beta": 90.03}, "sites": [["Ni", "2e", 0, 0.1616, 0.25], ["W", "2f", 0.5, 0.6786, 0.25], ["O", "4g", 0.2356, 0.1228, 0.6047], ["O", "4g", 0.2759, 0.3895, 0.0796]]}}, "notes_on_the_results": {"notes": ["Through its 6 O, Ni shares edges with 2 Ni, and corners with 8 W. Through its 6 O, W shares edges with 2 W, and corners with 8 Ni.", "Another structure of this formula, one built by analogy with a form of NiMoO₄, in space group C2/m, lies 35 meV per atom above the crystal.", "The relaxed crystal is itself among the listed phases, one from the Materials Project, and the Materials Project or the COD lists a sample in its space group.", "Occupations of the d shells' natural orbitals, out of 1 for each spin, with U = 2.4 eV on Ni and 3 eV on W: Ni, majority 1.00 × 3, 0.99 × 2 and minority 1.00, 0.99 × 2, 0.13 × 2; W, 0.39 × 2, 0.35, 0.34, 0.32 in both spins."]}, "run_times": {"relaxation_and_ground_state": ["r²SCAN+U single point, 15 runs: from 8 s (12 atoms, 72 k-points, light settings) to 84 s (24 atoms, 150 k-points, spin-polarised) on 4 vCPUs, summing to 5.2 min.", "r²SCAN+U single point, 6 runs (24 atoms, spin-polarised, light settings): from 7 s (36 k-points) to 10 s (45 k-points) on 16 vCPUs (AMD EPYC), summing to 53 s.", "r²SCAN+U relaxation (12 atoms, 72 k-points, spin-polarised, 7 steps): 41 s on 4 vCPUs (Intel Xeon Platinum 8488C).", "r²SCAN+U single point with band energies, 3 runs (24 atoms, spin-polarised): from 61 s (150 k-points, bands at 26 k-points) to 69 s (24 k-points, bands at 15 k-points) on 4 vCPUs, summing to 3.3 min.", "r²SCAN+U+SOC single point with band energies (24 atoms, 24 k-points, bands at 15 k-points): 99 s on 16 vCPUs (AMD EPYC).", "Together these used 77 vCPU-minutes."]}}